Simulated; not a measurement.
{"formula": "Mg2In", "space_group": "P-62m", "property": "plasma frequency and Fermi velocity", "method": {"name": "r²SCAN", "program": "The DFT code and BoltzTraP2 26.3.1", "known_error": "In our tests on 28 metals, its plasma frequencies missed the measured ones by 13% in the median and were mostly too high, most of all in the magnets Fe and FeSn, at 1.7 and 2.6 times the measured."}, "notes": ["BoltzTraP2 interpolated the bands from 1404 irreducible k-points. The sums over the Fermi surface are at 300 K, without spin–orbit coupling. The plasma frequency is Drude's, unscreened. All electrons are taken to have one mean free path λ, which isn't calculated. Correlations that make electrons heavier are left out."], "values": {"plasma_frequency_eV": 6.11, "rms_fermi_velocity_1e5_m_per_s": 9.79, "resistivity_times_mean_free_path_1e-16_ohm_m2": 14.0, "lowest_plasma_frequency_eV": 5.42, "highest_plasma_frequency_eV": 7.3, "resistivity_times_mean_free_path_along_best_axis_1e-16_ohm_m2": 10.5, "resistivity_times_mean_free_path_along_worst_axis_1e-16_ohm_m2": 16.8}, "structure": {"cell": {"a": 8.309, "c": 3.406}, "sites": [["Mg", "3f", 0.3693, 0, 0], ["Mg", "3g", 0.7076, 0, 0.5], ["In", "1a", 0, 0, 0], ["In", "2d", "1/3", "2/3", 0.5]], "relaxed_in": "r²SCAN", "starting_structure": "a calculated one from the Materials Project"}, "ground_state": {"method": "r²SCAN", "program": "dft", "energy_above_hull_meV_per_atom": 0, "magnetic_order": "none"}, "notes_on_the_results": {"notes": ["The plasma frequency is 5.42 eV in the ab plane and 7.30 along c, with a root mean square of 6.11.", "The resistivity times λ is 16.8 × 10⁻¹⁶ Ω m² in the ab plane and 10.5 along c, with a harmonic mean of 14.0."]}, "run_times": {"this_property": ["r²SCAN single point with band energies, 2 runs (9 atoms, 300 k-points): 34 s (bands at 56 k-points) and 44 s (bands at 100 k-points) on 4 vCPUs (Intel Xeon).", "r²SCAN single point with band energies, 7 runs (9 atoms, 300 k-points): from 11 s (bands at 224 k-points) to 46 s (bands at 1,404 k-points) on 16 vCPUs (AMD EPYC), summing to 2.7 min.", "BoltzTraP2, band interpolation and Boltzmann transport, 5 runs (9 atoms, 7 bands): from 13 s (224 irreducible k-points) to 33 s (1,404 irreducible k-points) on 4 vCPUs (AMD EPYC), summing to 92 s.", "Together these used 55 vCPU-minutes."]}}